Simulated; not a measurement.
{"formula": "Ca2AuAl", "space_group": "P2_1/m", "property": "relaxed structure and formation energy", "method": {"name": "r²SCAN", "program": "our DFT code", "known_error": "On alloys and other crystals with few anions or none in our tests, it missed measured formation enthalpies by 0.05 eV per atom and volumes by 1.5% on average. Its competing phases and elements may have used any of our builds. Put on one zero, their energies agreed within 0.13 meV per atom in nine of ten, but about one magnetic run in fifty ended in another state."}, "notes": ["A learned potential took the relaxation's first steps, and DFT finished it. No distortion of lower symmetry was looked for, except any that an order of spins or orbitals brings, so the crystal may be unstable against one.", "The values with spin–orbit coupling rest on a further run, with no atom moved. All the others leave it out. In our tests on six compounds, our DFT code and VASP differed by 0.01 eV per atom on average in the coupling's effect on the formation energy.", "The hull is built from a list of measured and predicted phases of these elements, in the same method. Most of those were relaxed by a learned potential and then loosely by DFT, which in a few left the potential's cell as it was.", "In our tests the cohesive energies of 22 transition metals missed by 0.4 eV per atom on average, and a compound carries its elements' errors in proportion.", "The states at the Fermi level are averaged over about 0.1 eV.", "A label such as Ca1 counts that element's sites, in the structure's order.", "The formation energy is relative to fcc Ca, fcc Au and fcc Al.", "Our list of phases has no other structure of this formula, so none was compared."], "structure": {"cell": {"a": 5.933, "b": 4.336, "c": 8.737, "beta": 106.13}, "sites": [["Ca", "2e", 0.2066, 0.25, 0.4225], ["Ca", "2e", 0.727, 0.25, 0.9319], ["Au", "2e", 0.1631, 0.25, 0.7818], ["Al", "2e", 0.6523, 0.25, 0.2806]], "relaxed_in": "r²SCAN", "before_relaxation": {"source": "a calculated one from the Alexandria database", "space_group": "P2_1/m", "cell": {"a": 5.952, "b": 4.491, "c": 8.555, "beta": 108.82}, "sites": [["Ca", "2e", 0.2103, 0.25, 0.4242], ["Ca", "2e", 0.7299, 0.25, 0.9292], ["Au", "2e", 0.1687, 0.25, 0.7818], ["Al", "2e", 0.6486, 0.25, 0.2785]]}}, "values": {"formation_energy_eV_per_atom": -0.543, "energy_above_hull_meV_per_atom": 61, "cohesive_energy_eV_per_atom": 3.34, "band_gap_eV": 0.0, "states_at_fermi_level_per_eV_per_atom": 0.66, "unenhanced_sommerfeld_coefficient_mJ_per_K2_per_mol_of_atoms": 1.56, "density_g_per_cm3": 4.68, "volume_Å3_per_atom": 26.99, "magnetic_order": "none", "formation_energy_with_spin_orbit_eV_per_atom": -0.559, "band_gap_with_spin_orbit_eV": 0.0, "states_at_fermi_level_with_spin_orbit_per_eV_per_atom": 0.72, "dimensions_of_bonding": 3, "is_polar": false, "nearest_neighbours_Å": {"Au–Al": 2.56, "Ca–Al": 3.18}, "neighbours": {"Ca1": "4 Al (1 at 3.18, 1 at 3.22 and 2 at 3.31 Å), 3 Au (1 at 3.22 and 2 at 3.24 Å) and 6 Ca (2 at 3.79, 2 at 3.89 and 2 at 4.00 Å)", "Ca2": "3 Al (1 at 3.20 and 2 at 3.30 Å), 4 Au (1 at 3.21 and 3 at 3.24 Å) and 6 Ca (2 at 3.80 and 4 at 3.89 Å)", "Au": "2 Al at 2.56 Å (116° apart) and 7 Ca (1 at 3.21, 1 at 3.22 and 5 at 3.24 Å)", "Al": "2 Au at 2.56 Å (116° apart) and 7 Ca at 3.18 to 3.31 Å"}, "lowest_mixture_of_other_formulas": [{"formula": "Ca3Au2", "space_group": "R-3", "share_of_atoms": 0.625, "formation_energy_eV_per_atom": -0.747, "structure_is_by_analogy": true}, {"formula": "CaAl2", "space_group": "Fd-3m", "share_of_atoms": 0.375, "formation_energy_eV_per_atom": -0.363, "structure_is_from": "the Materials Project"}], "energy_above_that_mixture_meV_per_atom": 61}, "notes_on_the_results": {"notes": ["No moments survive from a start with parallel spins."]}, "run_times": {"relaxation_and_ground_state": ["The learned potential PET-MAD, first guess at the structure, which DFT may not use (8 atoms): 14 s on 4 vCPUs (AMD EPYC).", "Our DFT code, r²SCAN single point, 3 runs (8 atoms): from 12 s (144 k-points, light settings) to 40 s (50 k-points, spin-polarised) on 4 vCPUs (Intel Xeon), summing to 76 s.", "Our DFT code, r²SCAN single point (8 atoms, 420 k-points): 10 s on 16 vCPUs (Intel Xeon).", "Our DFT code, r²SCAN relaxation, 2 runs (8 atoms): 12 s (200 k-points, 8 steps) and 30 s (420 k-points, 9 steps) on 16 vCPUs (Intel Xeon).", "Our DFT code, r²SCAN single point with band energies (8 atoms, 240 k-points, bands at 306 k-points): 20 s on 16 vCPUs (Intel Xeon).", "Our DFT code, r²SCAN single point with density of states (8 atoms, 96 k-points, 768-point k-mesh for the density of states): 22 s on 16 vCPUs (Intel Xeon).", "Our DFT code, r²SCAN+SOC single point with density of states (8 atoms, 96 k-points, 768-point k-mesh for the density of states): 35 s on 16 vCPUs (Intel Xeon).", "Together these used 40 vCPU-minutes."]}}